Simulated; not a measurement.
{"formula": "Cs2RbHg3F12", "space_group": "C2", "property": "magnetic ordering temperature, exchange couplings and magnons", "method": {"name": "r²SCAN linear response, with a classical Monte Carlo", "program": "The DFT code and UppASD 6.0.2", "known_error": "Our tests had too few crystals with such spins to give its error."}, "notes": ["These values belong to the calculated collinear order, which may well not be the real one, and another order would have others.", "The spins are turned slightly, with all the electrons free to relax, and the energy is mapped on E = −Σ J e·e over pairs of unit vectors, so a positive J favours parallel spins.", "The response is on a k-mesh of 40 points, with 372 empty bands and a smearing of 0.05 eV.", "The Curie–Weiss temperature is much rougher than an ordering temperature, and can have the wrong sign where couplings compete.", "An element's sites are numbered as they come in the structure.", "The values leave out spin–orbit coupling.", "The remaining notes are on the crystal's structure and ground state.", "The crystal's structure is within 0.1 Å of space group C2/m.", "r²SCAN can choose the wrong magnetic order, or give one to a crystal that really has none."], "caution": "Some of these results are doubtful; see the notes after them.", "structure": {"cell": {"a": 13.65, "b": 8.131, "c": 7.38, "beta": 120.68}, "sites": [["Cs", "4c", 0.1211, 0, 0.3853], ["Rb", "2a", 0, 0.4988, 0], ["Hg", "2b", 0, 0.4976, 0.5], ["Hg", "4c", 0.2498, 0.2495, 0.9994], ["F", "4c", 0.0632, 0.2969, 0.7455], ["F", "4c", 0.0637, 0.6979, 0.7457], ["F", "4c", 0.1407, 0.4967, 0.4776], ["F", "4c", 0.1789, 0.9989, 0.9719], ["F", "4c", 0.2046, 0.3014, 0.2142], ["F", "4c", 0.2047, 0.6977, 0.2147]], "relaxed_in": "r²SCAN", "starting_structure": "a calculated one from the Alexandria database"}, "values": {"neel_temperature_K": null}, "ground_state": {"method": "r²SCAN", "program": "dft", "energy_above_hull_meV_per_atom": 23, "magnetic_order": "antiferromagnetic"}, "notes_on_the_results": {"notes": ["None of the figures below is given as a value, since its spins lie on molecules or small clusters, whose atoms turn together, and the model takes each atom for a spin of its own.", "In this calculation it is an insulator, with a gap of 0.24 eV. That is judged on a k-mesh, between whose points so narrow a gap may close. Its spins are Hg2 0.69, Hg1 0.57 and F3 0.16 μB, with what they induce around them. The moments on F2 (0.13 μB), F6 (0.14 μB) and F5 (0.14 μB) count as induced, and not as spins.", "The chief couplings in meV, each with the first atom's number of such neighbours and how their spins lie: Hg1–F3 +95.8 (2 at 2.01 Å, parallel); Hg2–F3 −2.0 (1 at 3.90 Å, opposed), −1.8 (1 at 3.93 Å, parallel); F3–F3 +5.7 (1 at 4.02 Å, parallel); Hg2–Hg1 −2.2 (1 at 4.06 Å, opposed), −1.1 (2 at 6.50 Å, half opposed); Hg2–Hg2 −8.9 (2 at 4.07 Å, opposed).", "All of one atom's couplings add up to: Hg2 +20.0, Hg1 +193, F3 +102 meV. In such a sum each counts as positive where it favours this order. The model fades them out between 7 and 14 Å, and each sum is of the faded ones, though the chief couplings are given whole. In the model, parallel spins lie 11 meV per spin above this order, with the structure held.", "Cooled in UppASD, the model ends in a spiral or canted state, 1.1 meV per spin below this order. That gain is 2.5% of the cooled state's energy. In that state the Hg2–F3 pairs at 3.93 Å that are parallel in this order have a mean cosine of −0.25, and the Hg2–Hg2 pairs at 4.07 Å that are opposed in this order have a mean cosine of −0.67.", "In a classical Monte Carlo (UppASD) it is disordered even at a twenty-fifth of the 539 K of mean field, so no ordering temperature or magnons are given. Its couplings of over a twentieth of the strongest join the spins only into chains. The Curie–Weiss temperature is +34 K for these classical spins.", "With the same couplings, quantum spins that all had one S would have mean-field and Curie–Weiss temperatures (S + 1)/S times as large as these classical ones. But the model's moments differ in size, and if the real spins do too, no such factor holds.", "The remaining notes are on the crystal's structure and ground state.", "The crystal's relaxation began in space group R-3m with 18 atoms in the primitive cell, and didn't keep that symmetry.", "The ground state's band edges weren't searched for again with spin–orbit coupling, so its gap with that may be too wide.", "In r²SCAN, a gap as narrow as this crystal's is often half the real one, or less."]}, "run_times": {"this_property": ["r²SCAN single point (36 atoms, 24 k-points, spin-polarised, light settings): 18 s on 16 vCPUs (Intel Xeon).", "r²SCAN single point with exchange couplings (36 atoms, 40 k-points, spin-polarised): 36 min on 32 vCPUs (Intel Xeon).", "UppASD, classical Heisenberg Monte Carlo temperature scan with the model's ground state (10 spins and 802 couplings per cell, supercells of some thousands of spins): 16 s on 16 vCPUs (AMD EPYC).", "Together these used 19 vCPU-hours."]}}